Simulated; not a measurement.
{"property": "capture of carriers at a defect's level", "host": "monoclinic HfO₂", "formula": "HfO2", "space_group": "P2_1/c", "defect": "Sn on a site of Hf next to Ta on a site of Hf", "symbol": "Sn_Hf–Ta_Hf", "level": "(0/-1)", "series": ["Capture at the levels of Sn_Hf–Ta_Hf in monoclinic HfO₂", "Capture at the (0/-1) level of Sn_Hf in monoclinic HfO₂, alone and with a neighbouring defect", "Capture at the (0/-1) level of Ta_Hf in monoclinic HfO₂, alone and with a neighbouring defect"], "method": "Every value is calculated by DFT, and not measured, in our plane-wave PAW DFT code. Each is under its method's name: the screened hybrid HSE06; DD-r²SCAN, which is r²SCAN with a share of 1/ε∞ = 0.22 of unscreened exact exchange; the middle-range hybrid HISS; or plain r²SCAN, whose gap is too narrow. The cell has 144 sites, on r²SCAN's lattice, with one mean-value k-point and smooth cutoffs centred on 510 eV (HSE06 and HISS) and 540 eV (DD-r²SCAN and r²SCAN). Each charge's start came from a search of many sites, shapes and spins in r²SCAN and HSE06, on an earlier build. HSE06 relaxed those starts. To find two states that a downhill path joins, one charge's structure is then given the other charge and relaxed. Each method relaxed both states at those spins, and followed each along the line through the minima, with closed shells kept unpolarised. Lower electronic states were searched for at both minima's structures, and not at the other points. The points take a looser SCF tolerance than the default, which moved a test's energy by under 0.2 meV. Where the carrier leaves its orbital on the defect, the difference of the two curves is extended as a straight line. Levels have Kumagai and Oba's correction (Phys. Rev. B 89, 195205), and count from that method's own band edges. The ions beyond the cell are added, as a second vibration that a point charge displaces, to the relaxation energies, Huang–Rhys factors, light, barriers and cross-sections. Cross-sections follow Alkauskas, Yan and Van de Walle (Phys. Rev. B 90, 075202), on each method's anharmonic curves. All take HSE06's electron–phonon coupling with the bands within 26 meV of the edge, uncorrected for the cell's charge, and a point charge's Sommerfeld factor at HSE06's harmonic mean mass. That analysis is by our own code. There is no spin–orbit coupling, dispersion term, vibrational entropy or narrowing of the gap by vibrations.", "lab_check": {"result": "This kind missed most of the marks that were set before it was compared with measurements. Only its levels passed. The figures are HSE06's, mostly for Si, Ge and GaN, and no gate oxide or silicon nitride was checked.", "levels": "Passed in HSE06 and DD-r²SCAN, and missed in the other two. 55 of 57 were found, and missed by 0.13 eV on average (10% of the gap), and by up to 0.67. DD-r²SCAN's missed by 0.13, HISS's by 0.18 and r²SCAN's by 0.28. Differences within a host missed by 0.14 eV, which is 90% of their mean size, though those over 0.2 eV had the right sign in 93% of pairs. The only three in oxides (Ga₂O₃ and ZnO) were all about 0.4 eV too shallow (34 to 71% of their depth). HSE06's gaps of GaN and AlN are 8% too narrow, and the other hybrids' 5 to 16% too wide. Oxides' gaps may be further off.", "relaxation_energies": "Missed. 20 were too large by 0.17 eV on average (53% of the measured mean), as an offset and not a factor, and the other hybrids' were larger still. In GaN about 0.07 eV of that comes from how the measured ones are defined. Changes within a host were good to 28%, and those over 0.1 eV had the right sign in 96% of pairs. Ten phonon energies were 37% too low, largely as they leave out the ions beyond the cell.", "light": "Missed. All 16 energies were too low, by 0.45 eV on average (17%; DD-r²SCAN's missed by 12% and HISS's by 11%) and by up to 1.3 in ZnO, though changes over 0.2 eV within a host all had the right sign. Ten widths in GaN were within 11% on average, but their order was unreliable.", "cross_sections": "Missed badly. 30 of 44 got a value. The 16 that release under three times their relaxation energy were off by a median factor of 10, and by up to 10⁵. The other 14 were off by a median factor of about 6,000, and by up to 10¹⁰ or more, nearly all too low, as were all 7 at attractive centres.", "barriers": "Missed. The cross-sections' own had a value for only 11, which missed by 0.02 eV on average, or as much as their size. Of the 16 classical barriers on the curves, 8 were under 0.1 eV, and the rest were 0.12 to 2.3 eV. So a high barrier or a small cross-section here doesn't show that the real capture is slow."}, "known_error": "A random sample, of 69 levels of 25 defects, was repeated in HSE06 in a cell about twice as large, at one k-point. In gaps over 2 eV the levels moved by 0.3% of the gap on average, the relaxation energies by 1.5% of their mean and the barriers by 5% of theirs. In narrower gaps those were 1.3%, 7% and 27%, the last mostly in a few cases. Cross-sections typically moved under twofold, but at worst by over 10⁵ (in Ge). By the later, fuller set of those repeats, about one in nine distances between the minima, and one in seven Huang–Rhys factors, moved by 10% or more. Searching 26 crossings in all coordinates changed their barriers by about 20% of their mean, and lowered 5 by over 0.1 eV. In a small cell, VASP's HSE06 repeated 172 sums of the two relaxation energies to 0.3% of their mean in the wider gaps, and to 0.5% in the narrower. In one more it ended in another electronic state, and was 55% higher. A barrier that rests on an extended curve is rough. Searching 61 defects again, with three times the random moves, found a lower state at 7 of their 183 stable charges (4%).", "definitions": "Q is the mass-weighted distance along the straight line from the higher charge's minimum (x = 0) to the lower's (x = 1). A charge's relaxation energy is its energy at the other's structure above its own minimum. Its phonon energy is from the cell's curvature along Q about that minimum, and its Huang–Rhys factor counts the phonons in its relaxation. A barrier on the curves is the least classical energy at which the two states meet, with the carrier at its band's edge. Tunnelling or a crossing off the line can make a real activation energy far lower, and a repulsive centre's field adds to it. Marcus's is (released − λ)²/4λ, for the mean relaxation energy λ, where the two are within twofold. A capture is inverted if it releases more than the final charge's relaxation energy. Light's energies are vertical ones, between the level and that band's edge. They're given where they lie in the gap and both charges keep the carrier on the defect, and don't show that it glows. A width is at half height, for a Gaussian. It takes one vibration along the line for all those in the cell, and so is narrower than they would give wherever soft and stiff ones both take part. A cross-section is for direct capture by many phonons alone, into one final structure, and is the coefficient over √(3kT/m), with the density-of-states mass. It leaves out capture through excited or hydrogen-like states, other vibrations, Auger capture and light, so a real one can be far larger. The carrier is taken to be in its band, though many oxides trap holes by themselves. A host's atom between the sites, with an empty site beside it, has sometimes just swung aside by about 1 Å, with its bonds whole. A small v is a vacancy.", "notes_with_values_in_HSE06_unless_they_name_another_method": ["In this host HSE06 traps a hole with no defect, about 0.11 eV from its band's edge. So a defect binds one only by as much as its level is deeper than that.", "Some of these results are doubtful; see the notes after them."], "band_gap_eV": {"HSE06": 5.72, "DD-r²SCAN": 6.58, "HISS": 6.58, "r²SCAN": 4.59}, "level_above_valence_band_eV": {"HSE06": 4.06, "DD-r²SCAN": 4.61, "HISS": 4.75, "r²SCAN": 3.39}, "distance_between_the_minima_u½Å": {"HSE06": 1.93, "DD-r²SCAN": 2.0, "HISS": 1.96, "r²SCAN": 2.3}, "longest_move_of_an_atom_Å": {"HSE06": 0.17, "DD-r²SCAN": 0.18, "HISS": 0.19, "r²SCAN": 0.23}, "part_of_each_relaxation_energy_from_ions_beyond_the_cell_eV": 0.28, "states": [{"charge": 0, "net_spin_μB": 1, "structure_in_HSE06": "One Ta lies on a 7-fold site of Hf, with 7 O at 1.92 to 2.21 Å. One Sn lies on a 7-fold site of Hf, with 7 O at 2.05 to 2.43 Å. Those two atoms are 3.45 Å apart.", "relaxation_energy_eV": {"HSE06": 1.14, "DD-r²SCAN": 1.19, "HISS": 1.25, "r²SCAN": 1.06}, "phonon_energy_meV": {"HSE06": 41, "DD-r²SCAN": 41, "HISS": 45, "r²SCAN": 26}, "Huang_Rhys_factor": {"HSE06": 24.0, "DD-r²SCAN": 25.0, "HISS": 25.0, "r²SCAN": 33.0}}, {"charge": -1, "net_spin_μB": 0, "structure_in_HSE06": "One Ta lies on a 7-fold site of Hf, with 7 O at 1.89 to 2.19 Å. One Sn lies on a 7-fold site of Hf, with 7 O at 2.12 to 2.59 Å. Those two atoms are 3.48 Å apart.", "relaxation_energy_eV": {"HSE06": 1.03, "DD-r²SCAN": 1.08, "HISS": 1.14, "r²SCAN": 1.03}, "phonon_energy_meV": {"HSE06": 43, "DD-r²SCAN": 43, "HISS": 45, "r²SCAN": 39}, "Huang_Rhys_factor": {"HSE06": 21.0, "DD-r²SCAN": 22.0, "HISS": 22.0, "r²SCAN": 22.0}}], "electron_capture": {"reaction": "Sn_Hf–Ta_Hf(0) + e⁻ → Sn_Hf–Ta_Hf(-1)", "centre": "neutral", "energy_released_eV": {"HSE06": 1.66, "DD-r²SCAN": 1.97, "HISS": 1.83, "r²SCAN": 1.2}, "barrier_rests_on_an_extended_curve_in": "r²SCAN", "barrier_on_the_curves_eV": {"DD-r²SCAN": "not found, as too few points count", "r²SCAN": 0.0}, "Marcus's_barrier_eV": {"HSE06": 0.08, "DD-r²SCAN": 0.16, "HISS": 0.08, "r²SCAN": 0.01}, "emitted_light_eV": {"HSE06": 0.63, "DD-r²SCAN": 0.9, "HISS": 0.69, "r²SCAN": 0.17}, "its_width_at_0_K_eV": {"DD-r²SCAN": 0.52, "HISS": 0.54}, "absorbed_light_that_frees_the_carrier_eV": {"HSE06": 2.8, "DD-r²SCAN": 3.17, "HISS": 3.08, "r²SCAN": 2.26}, "doubts_on_the_cross_section": "A value over 2.7e-14 cm² passes what s-wave scattering allows at 300 K, so it only shows that the capture is very fast.", "direct_multiphonon_cross_section_at_300_K_cm²": {"HSE06": 2.8e-15, "HISS": 1.7e-15, "r²SCAN": 4.2e-14}, "its_range_among_the_hybrids_in_decades": 0.2, "in_HSE06": {"coupling_eV_per_u½Å": 0.055, "coupling_taken_at": "Sn_Hf–Ta_Hf(-1)", "Sommerfeld_factor_at_300_K": 1.0, "coefficient_at_300_K_cm³_per_s": 2.7e-08, "cross_section_cm²": {"150 K": 2.2e-15, "450 K": 4.1e-15}, "its_activation_energy_near_300_K_eV": 0.02}}, "hole_capture": {"reaction": "Sn_Hf–Ta_Hf(-1) + h⁺ → Sn_Hf–Ta_Hf(0)", "centre": "attractive", "energy_released_eV": {"HSE06": 4.06, "DD-r²SCAN": 4.61, "HISS": 4.75, "r²SCAN": 3.39}, "barrier_on_the_curves_eV": {"DD-r²SCAN": "over 2.5", "HISS": "over 2.5"}, "Marcus's_barrier_eV": {"HSE06": 2.03, "DD-r²SCAN": "over 2.5", "HISS": "over 2.5", "r²SCAN": 1.32}, "emitted_light_eV": {"HSE06": 2.92, "DD-r²SCAN": 3.41, "HISS": 3.49, "r²SCAN": 2.33}, "its_width_at_0_K_eV": {"HSE06": 0.58, "DD-r²SCAN": 0.59, "HISS": 0.61, "r²SCAN": 0.55}, "absorbed_light_that_frees_the_carrier_eV": {"HSE06": 5.09, "DD-r²SCAN": 5.68, "HISS": 5.89, "r²SCAN": 4.41}, "doubts_on_the_cross_section": "In HSE06 the capture releases over three times its relaxation energy, where one vibration gives far too little, and other routes usually take over. An attractive centre often captures much faster through its hydrogen-like states.", "direct_multiphonon_cross_section_at_300_K_cm²": {"HSE06": "under 1e-24", "DD-r²SCAN": "under 1e-24", "HISS": "under 1e-24", "r²SCAN": "under 1e-24"}, "in_HSE06": {"coupling_eV_per_u½Å": 0.0063, "coupling_taken_at": "Sn_Hf–Ta_Hf(0)", "Sommerfeld_factor_at_300_K": 15.0}}, "agreement_between_methods": {"the_level_lies": {"in the gap's upper half": "HSE06, DD-r²SCAN, HISS and r²SCAN"}, "the_lower_barrier_on_the_curves_is": {"the electron's": "HSE06, HISS and r²SCAN"}, "the_electron's_capture_is": {"inverted": "HSE06, DD-r²SCAN, HISS and r²SCAN"}, "the_hole's_capture_is": {"inverted": "HSE06, DD-r²SCAN, HISS and r²SCAN"}, "range_of_λ_among_the_hybrids_as_percent_of_its_mean": 10}, "atoms_in_HSE06": {"orbital_that_takes_the_carrier": "By Löwdin's projections at x = 0.5 and one k-point, which can make like atoms differ, it has 48% on Sn1 (mostly s), 8% on Ta1 (mostly d) and 6% on O10 (mostly p), and 2% on the half of the atoms that is furthest from the defect.", "bonds_and_near_distances_that_change_most_Å_from_0_to_-1": ["O8–Sn1 2.399 → 2.589", "O11–Sn1 2.355 → 2.541", "O10–Sn1 2.208 → 2.382", "O12–Sn1 2.432 → 2.555", "Hf1–O10 2.188 → 2.098", "O1–Sn1 2.241 → 2.329"], "columns": "atom | place at x = 0, in Å from the defect's middle | move to x = 1, in Å | moments at x = 0 and 1, in μB | Bader charges likewise", "nearest_atoms": ["Ta1 | -0.26 1.09 1.31 | -0.01 0.00 0.02 | 0.10 0.00 | 3.05 3.05", "Sn1 | 0.26 -1.09 -1.31 | 0.02 0.00 -0.01 | 0.37 0.00 | 2.14 1.58", "O1 | 0.92 -0.28 0.67 | 0.01 0.03 0.08 | 0.02 0.00 | -1.29 -1.28", "O2 | 1.38 2.21 1.58 | 0.00 0.02 0.02 | 0.01 0.00 | -1.33 -1.34", "O3 | 1.99 -2.13 -0.97 | 0.11 0.01 0.00 | 0.05 0.00 | -1.35 -1.36", "O4 | 0.46 0.49 3.16 | -0.02 0.03 0.04 | 0.00 0.00 | -1.34 -1.34", "O5 | 1.37 0.50 -2.06 | 0.02 0.08 -0.02 | 0.06 0.00 | -1.34 -1.35", "O6 | -0.82 2.57 -0.05 | 0.03 0.03 0.00 | 0.01 0.00 | -1.38 -1.39", "O7 | -1.76 0.02 2.29 | -0.01 -0.01 0.05 | 0.01 0.00 | -1.38 -1.38", "O8 | -1.43 0.19 -0.18 | -0.10 0.10 0.11 | 0.04 0.00 | -1.36 -1.36", "O9 | -1.30 2.63 2.50 | -0.01 0.00 0.00 | 0.00 0.00 | -1.40 -1.40", "O10 | -0.50 -2.56 -2.78 | -0.08 -0.10 -0.11 | 0.07 0.00 | -1.38 -1.39", "O11 | -0.97 -2.66 -0.06 | -0.12 -0.11 0.06 | 0.05 0.00 | -1.39 -1.38", "O12 | -1.02 0.08 -3.02 | -0.05 0.07 -0.09 | 0.04 0.00 | -1.39 -1.40", "Hf1 | 0.61 -4.06 -3.92 | -0.01 0.00 -0.01 | 0.01 0.00 | 2.77 2.77"]}, "curves_in_HSE06": {"columns": "x | Q in u½Å | the cell's energy in eV above its own minimum, of Sn_Hf–Ta_Hf(0) | of Sn_Hf–Ta_Hf(-1). Brackets mark a point that the curve leaves out, as one charge's electrons are changing their state there or before it, and a dash one that wasn't obtained.", "points": ["-1.95 | -3.76 | 2.622 | –", "-1.73 | -3.35 | 1.850 | –", "-1.06 | -2.05 | 0.500 | (2.340)", "-0.41 | -0.79 | 0.104 | 1.349", "0.00 | 0.00 | 0.000 | 0.750", "0.25 | 0.48 | 0.051 | 0.441", "0.50 | 0.97 | 0.209 | 0.202", "1.00 | 1.93 | 0.852 | 0.000", "1.41 | 2.73 | 1.684 | 0.144", "1.84 | 3.56 | 2.804 | 0.596", "2.30 | 4.44 | 4.223 | 1.390", "2.79 | 5.39 | 5.975 | 2.585"]}, "host_crystal": {"primitive_cell_Å": ["5.1136 0.0000 -0.0068", "0.0000 5.1816 0.0000", "-0.8647 0.0000 5.2237"], "supercell_matrix": [[-1, 2, -1], [1, 2, 1], [2, -1, -1]], "nearest_image_Å": 12.4, "means_over_directions_in_r²SCAN": {"optical_permittivity": 4.55, "static_permittivity": 17.6, "mean_longitudinal_optical_phonon_meV": 83}, "masses_of_one_band_and_valley_in_HSE06": {"electron": {"density_of_states": 1.6, "harmonic_mean": 1.3}, "hole": {"density_of_states": 3.1, "harmonic_mean": 2.7}}}, "notes_on_the_results": {"notes_with_values_in_HSE06_unless_they_name_another_method": ["Sn_Hf–Ta_Hf(0) is never the lowest charge (a negative U), by at least 0.25 eV: +1 and -1 are equal at 4.31 eV from the valence band's edge."]}, "run_times": ["HSE06 relaxation and search for lower electronic states in our DFT code, 3 runs (144 atoms): 31 to 42 s each on one H100.", "HSE06 in our DFT code: both charges' relaxations, the points of both curves, and the searches for lower electronic states (144 atoms): 257 s on one H100.", "HSE06 relaxation of the perfect supercell, and band edges in the primitive cell, in our DFT code (144 atoms): 19 s on one H200.", "HSE06 electron–phonon couplings with the band edges in our DFT code (144 atoms): 175 s on one H100.", "DD-r²SCAN in our DFT code: both charges' relaxations, the points of both curves, and the searches for lower electronic states (144 atoms): 293 s on one H100.", "DD-r²SCAN relaxation of the perfect supercell, and band edges in the primitive cell, in our DFT code (144 atoms): 17 s on one H200.", "HISS in our DFT code: both charges' relaxations, the points of both curves, and the searches for lower electronic states (144 atoms): 296 s on one H100.", "HISS relaxation of the perfect supercell, and band edges in the primitive cell, in our DFT code (144 atoms): 49 s on one H200.", "r²SCAN in our DFT code: both charges' relaxations, the points of both curves, and the searches for lower electronic states (144 atoms): 1,481 s on 32 vCPUs (Intel Xeon 6975P-C).", "r²SCAN relaxation of the perfect supercell, and band edges in the primitive cell, in our DFT code (144 atoms): 20 s on 32 vCPUs (AMD EPYC)."]}